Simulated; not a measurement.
{"formula": "Hf6Co7Ga16", "space_group": "Fm-3m", "property": "electric field gradients and quadrupole couplings", "method": {"name": "r²SCAN", "program": "dft", "known_error": "In our tests on 74 crystals, none a known magnet or with a U, 83 quadrupole couplings lay typically 10% from the measured ones, but small ones can be far off, and in four salts with nearly degenerate d orbitals Fe's Mössbauer splittings were mostly 1.6 to 3 times too large."}, "notes": ["The gradients are for atoms at rest. Vzz is the tensor's principal value of largest size. A coupling is the size of eQVzz/h, for the isotope's tabulated quadrupole moment Q (Stone, IAEA, INDC(NDS)-0833, 2021). A site's number counts its element's sites in the structure's order.", "Spin–orbit coupling is left out, which can move the gradients at and beside Hf. In our tests it moved some heavy elements' by next to nothing, and Bi's in Bi₂Se₃ by over half.", "The gradients are those of the magnetic state, whose order, uneven filling of the orbitals or slight distortion can give a site a gradient or an asymmetry that the structure's symmetry forbids. Where it makes a site's atoms differ, the largest is given. An NQR line leaves out the hyperfine field of that order, which would split it.", "The remaining notes are on the crystal's structure and ground state.", "r²SCAN puts the magnetic metals Cr, Fe and Co too low in energy beside many of their compounds, so one that has been made can seem unstable, most of all where that element is among its competing phases.", "r²SCAN can give a metal moments that are too large, or that the real one lacks, and can choose the wrong order."], "structure": {"cell": {"a": 11.92}, "sites": [["Hf", "24e", 0.3011, 0, 0], ["Co", "4a", 0, 0, 0], ["Co", "24d", 0, 0.25, 0.25], ["Ga", "32f", 0.1211, 0.1211, 0.1211], ["Ga", "32f", 0.3402, 0.3402, 0.3402]], "relaxed_in": "r²SCAN", "starting_structure": "a calculated one from the Materials Project"}, "values": {"sites": {"Hf": {"Vzz_1e21_V_per_m2": 16.6, "asymmetry": 0.0, "isotope": "177Hf", "quadrupole_coupling_size_MHz": 1349, "highest_NQR_line_MHz": 289}, "Co1": {"Vzz_1e21_V_per_m2": 0.0}, "Co2": {"Vzz_1e21_V_per_m2": 2.95, "asymmetry": 0.02, "isotope": "59Co", "quadrupole_coupling_size_MHz": 29.9, "highest_NQR_line_MHz": 6.41}, "Ga1": {"Vzz_1e21_V_per_m2": 2.0, "asymmetry": 0.0, "Vzz_axis": "along ⟨111⟩ (towards a neighbouring Co)", "isotope": "69Ga", "quadrupole_coupling_size_MHz": 8.27, "highest_NQR_line_MHz": 4.13}, "Ga2": {"Vzz_1e21_V_per_m2": 5.67, "asymmetry": 0.0, "Vzz_axis": "along ⟨111⟩", "isotope": "69Ga", "quadrupole_coupling_size_MHz": 23.5, "highest_NQR_line_MHz": 11.7}}}, "ground_state": {"method": "r²SCAN", "program": "dft", "energy_above_hull_meV_per_atom": 60, "magnetic_order": "ferrimagnetic"}, "notes_on_the_results": {"notes": ["By Löwdin's projections, Ga1's p orbital along the axis of Vzz holds 0.72 electrons, and the two across it 0.80 each on average; Ga2's p orbital along the axis of Vzz holds 0.75 electrons, and the two across it 0.84 each on average. These counts move charge from anions to cations, so they compare only between sites with like neighbours, and to about 0.03 electron. In our tests an imbalance of under 0.2 electron followed the gradient poorly.", "At Hf and Co2, a coarser mesh of k-points may change the gradient by up to a quarter, or by 0.04 × 10²¹ V/m² where it is small."]}, "run_times": {"this_property": ["r²SCAN single point with electric field gradients, 2 runs (29 atoms, spin-polarised): 62 s (5×5×5 k-mesh) and 88 s (6×6×6 k-mesh) on 16 vCPUs (AMD EPYC).", "r²SCAN single point (29 atoms, 6×6×6 k-mesh, spin-polarised): 95 s on 16 vCPUs (AMD EPYC).", "Together these used 65 vCPU-minutes."]}}